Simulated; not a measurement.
{"formula": "Mg5CdO6", "space_group": "C2/m", "property": "point defect", "of": {"defect": "Mg on Cd's site"}, "method": {"name": "r²SCAN supercell at one k-point, searched from several starting structures in PBEsol, corrected for its size, and set against HSE06's band edges", "program": "VASP 6.6.1, with our DFT code for the band edges and the permittivity, and pydefect 0.10.1 for the correction"}, "notes": ["Charges from +2 to −2 were calculated, in a supercell of 96 atoms whose images lie 10.6 Å apart. There, at one mean-value k-point, away from Γ, VASP relaxed 16 defect structures with PBEsol, and then, with r²SCAN, the best at each charge that the defect held. A relaxation stops, often at its first step in the second functional, once it is predicted to gain under 4 meV more in the first or 8 meV in the second, and that gain is counted. One that runs out of steps may have up to 50 meV left. The size correction (after Kumagai and Oba) uses a static permittivity of 12.3 to 13.0 by axis.", "An electron that might trap itself beside it wasn't sought. Only the nearest neighbours are listed, so longer bonds may be left out.", "The remaining notes are on the crystal's structure and ground state.", "The gap in r²SCAN is typically 20 to 30% too narrow, by our tests."], "caution": "Some of these results are doubtful; see the notes after them.", "values": {"stable_charges": null, "transition_levels": null, "formation_energy_with_fermi_level_at_valence_band_top_eV": null, "formation_energy_with_fermi_level_in_mid_gap_eV": null}, "structure": {"cell": {"a": 5.284, "b": 9.145, "c": 5.275, "beta": 109.63}, "sites": [["Mg", "2a", 0, 0, 0], ["Mg", "4g", 0, 0.3331, 0], ["Mg", "4h", 0, 0.1675, 0.5], ["Cd", "2d", 0, 0.5, 0.5], ["O", "4i", 0.2371, 0, 0.7657], ["O", "8j", 0.2373, 0.1761, 0.2434]], "relaxed_in": "r²SCAN", "starting_structure": "a calculated one from the Alexandria database"}, "ground_state": {"method": "r²SCAN", "program": "our DFT code", "energy_above_hull_meV_per_atom": 55, "magnetic_order": "none"}, "notes_on_the_results": {"notes": ["The band edges are HSE06's, by our DFT code, 4.6 eV apart. Aligned by the mean electrostatic potential, HSE06's valence-band top lies 0.81 eV below r²SCAN's, and its conduction-band bottom 0.11 eV above r²SCAN's, whose gap is 3.63 eV with the supercell's settings. Unless it is said below, a deep level stays put while those edges move, so its depth changes by that edge's shift.", "The defect's levels aren't settled, since the search for a trapped hole found only one that has at most a quarter of its orbital on any one atom, and whose depth this method can't give.", "What follows is what came out all the same, and none of it is settled. The states that are counted give no level in the gap.", "At a charge of 0, it has 6 O at 2.14 to 2.17 Å, where Cd had 6 O at 2.26 to 2.28 Å.", "Formation energy, not settled: −0.55 eV with the Fermi level in mid-gap (−0.55 eV at the valence-band top and −0.55 eV at the conduction-band bottom), under the conditions of growth that favour the defect most, with chemical potentials, counted from the elements at 0 K, of −3.43 eV for Mg and 0.00 eV for Cd, in equilibrium with solid CdO from the Materials Project and solid MgO from the Materials Project. Where the energy is below zero, the defect would form until it had moved the Fermi level. These energies put the crystal 55 meV per atom above its competing phases of other formulas, so it is taken as level with them, which narrows the chemical potentials' range or fixes them.", "These further numbers aren't settled. At a charge of +1 the search for a trapped hole found one that is bound by 0.06 eV, but only 18% of it lies on its leading atom. The distortion that traps the hole costs 0.71 eV, so that its light would peak at 3.78 eV."], "on_the_method": {"known_error": "This sort of defect wasn't checked systematically, but donors' levels deeper than 0.1 eV were 0.4 eV from measured ones on average, and anion vacancies' 0.6 eV; formation energies were 0.5 eV off for Schottky and Frenkel pairs, nearly all in halides, and a like calculation of neutral oxygen vacancies was 0.8 eV off."}}, "run_times": {"this_property": ["Our DFT code, r²SCAN single point (12 atoms, 100 k-points): 6 s on 4 vCPUs (AMD EPYC).", "Our DFT code, HSE06 single point with band energies (12 atoms, 36 k-points, bands at 1 k-point): 17 s on 16 vCPUs (AMD EPYC).", "Our DFT code, r²SCAN single point with band energies (12 atoms, 180 k-points, bands at 4 k-points): 9 s on 4 vCPUs (AMD EPYC).", "Our DFT code, r²SCAN DFPT Γ-point phonons, permittivity and Born charges with their ground state (12 atoms, 100 k-points, further k-points of its own for the field's response): 24 s on 16 vCPUs (AMD EPYC).", "pydefect, finite-size charge corrections, 19 runs: 2 to 4 s each on 4 vCPUs, summing to 58 s.", "Its runs, timed or not, include those on the perfect crystal, and any on an element, but not those behind its hull of competing phases."]}}